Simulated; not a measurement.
{"material": "amorphous SiO₂/largely crystalline HfO₂ with an oxide layer of 50% La and 50% Zr, at 3.6×10¹⁴ cations/cm²", "family": "thinner and thicker dipole layers between amorphous silica and largely crystalline hafnia", "design": {"dopant": "La", "codopant": "Zr", "share": 50, "cations": 4}, "added_cations_1e14_per_cm2": {"La": 1.81, "Zr": 1.81}, "method": "Learned potentials made this structure. NEP89 quenched the two films, and PET-MAD relaxed them, and then, with every mass set to 25 u, melted the middle of the stack at 5000 K, held it at 3200 K for 4.5 ps, cooled it to 1400 K in 9 ps and then to 100 K, and relaxed it. r²SCAN at 500 eV (PAW, Γ point, dipole correction) then relaxed it for up to 12 steps, towards 0.12 eV/Å. Atoms tagged 0 stayed where the potentials put them, and those tagged 2 moved as one body. The undoped stacks' and crystalline oxides' values were calculated beforehand in the DFT code, with the same PAW files. A threshold shift is the vacuum step of a blank, which is the same stack with a layer of HfO₂, less this stack's. The blank's layer has as many cations as this one. What HSE06 adds to the blank is taken from a blank with eight. No cell was tested for whether bonds still join the silica to the hafnia.", "check_against_measurements": "At this dose the method failed its check. With La, Al and Y, mean shifts from the blank were 0.165 V off, where predicting no shift gives 0.166, though the three came out in the measured order. From the stack with no layer, which wasn't the check's zero, they were 0.05 V off. The measured values were interpolated or scaled from other doses, and the other elements and quantities are unchecked at this one. Measured with La alone, in other stacks: −55 mV for each 10¹⁴/cm² (Suarez-Segovia et al., IEEE Electron Device Letters), and −0.35 V from a cap of unknown dose (Sato et al., VLSI Symposium 2008). No measured shift was compared for Zr.", "limits": "There is no silicon channel, gate metal or fixed charge, and the layer was put at the interface by hand. The potentials have no explicit long-range electrostatics. PET-MAD's energies favour large dipoles more than r²SCAN's do, so it probably exaggerates differences between layers. The slab's free faces can set its gap. The melt's height is fixed by an assumed volume for each oxide, which the added thickness mostly repeats.", "note": "This is one small glass. Its step scatters from glass to glass by 0.6 to 1.2 V, depending on the layer, so only the mean of many is a prediction. A state's shares are as the DFT code divides it among the atoms, and another division would give other shares.", "zero_of_the_shifts": "The blank only adds HfO₂ to HfO₂, which should shift nothing, yet its vacuum step lies 0.21 ± 0.05 V from that of the stack with no layer, for an unknown cause. So the zero of these shifts is unsure by about that much, and those from the blank were mostly more negative than the measured ones.", "threshold_shift_of_all_cells_V": {"mean": -0.257, "standard_error": 0.071, "cells": 127, "mean_from_the_stack_with_no_layer": -0.046}, "r2SCAN": {"vacuum_step_hafnia_less_silica_eV": -1.527, "slab_gap_eV": 3.896, "highest_filled_state_shares": {"O": 0.96, "Si": 0.04, "Hf": 0.0, "Zr": 0.0, "La": 0.0}, "lowest_empty_state_shares": {"O": 0.39, "Si": 0.0, "Hf": 0.6, "Zr": 0.01, "La": 0.0}, "threshold_shift_V": 0.08, "largest_force_left_eV_per_angstrom": 0.655, "dopants": {"La": {"effective_coordination_number": 5.27, "oxygen_bond_angstrom": 2.406, "share_of_its_oxygens_on_Si": 0.3, "share_of_its_oxygens_on_Hf": 0.7}, "Zr": {"effective_coordination_number": 5.7, "oxygen_bond_angstrom": 2.13, "share_of_its_oxygens_on_Si": 0.09, "share_of_its_oxygens_on_Hf": 0.82}}, "Si_O_Si_bridges": 47, "oxygens_on_one_Si": 3, "O_O_bonds": 0}, "structure_from_the_learned_potentials": {"cell_angstrom": [10.5, 10.5, 28.0], "elements": "O Si O O O O Si O O O Si O O Si O O Si Si Si O O Si O O O Si Si O Si O O O Si O O Si Si O O Si O Si O Si O O O O Si Si O O Si O O Si O O Si O O O O O O O Si O O O Si O O O Hf O O O O O Hf O O Hf O O Hf O O O Hf O O O Hf O O O Hf O Hf O O O O O O O O O O O Hf O O Hf Hf Hf O O Hf O O Hf Hf Hf Hf Hf Hf Hf O O O Hf Hf Hf O O O O O O Hf O Zr O O O O O O La La O Zr", "tags": "01001000101100110111010010110011010010011000100000010010000101110110111111221222111211221221211221211122211212222211212222212122211111112111121211111111111", "positions_angstrom": [[7.891, 5.193, 6.382], [9.289, 1.878, 10.51], [6.822, 0.282, 8.111], [1.609, 0.13, 8.062], [2.048, 1.197, 10.215], [0.536, 1.276, 5.94], [8.693, 3.921, 7.046], [8.406, 7.182, 8.083], [3.316, 10.19, 11.644], [0.491, 7.145, 7.975], [8.736, 4.736, 10.155], [7.805, 1.731, 9.927], [2.058, 3.404, 5.432], [9.74, 7.282, 9.022], [9.626, 6.127, 10.181], [7.019, 9.04, 10.091], [4.563, 2.6, 8.32], [2.626, 8.746, 11.242], [3.194, 5.879, 11.794], [7.214, 5.079, 10.652], [5.439, 8.671, 7.815], [10.02, 9.431, 11.123], [3.94, 5.146, 5.293], [1.858, 6.798, 5.702], [2.863, 5.742, 10.185], [4.308, 0.776, 5.992], [5.98, 6.09, 11.054], [1.033, 9.078, 11.652], [6.03, 9.64, 8.965], [7.02, 7.79, 5.909], [6.709, 9.918, 12.602], [5.401, 1.61, 13.198], [7.302, 1.797, 8.378], [9.909, 8.786, 9.642], [4.41, 7.724, 5.547], [0.564, 7.515, 6.379], [7.27, 8.754, 11.685], [9.622, 7.086, 5.751], [4.414, 2.258, 5.243], [3.652, 0.789, 10.4], [9.767, 0.557, 11.384], [1.221, 1.483, 8.864], [6.127, 2.892, 8.418], [3.434, 6.524, 6.029], [4.777, 5.433, 11.956], [3.928, 3.719, 7.366], [5.436, 10.142, 5.634], [4.317, 1.161, 7.583], [8.194, 6.815, 6.503], [3.628, 3.622, 5.777], [8.135, 2.38, 7.094], [3.079, 7.499, 12.176], [0.884, 2.815, 6.361], [3.536, 6.479, 7.639], [10.178, 1.678, 9.185], [1.424, 10.497, 6.44], [8.848, 4.271, 8.607], [2.868, 0.084, 5.704], [5.616, 8.594, 6.198], [9.38, 3.455, 11.025], [0.703, 9.109, 6.122], [6.623, 7.294, 11.938], [2.131, 5.08, 12.66], [4.786, 10.334, 9.737], [10.112, 3.799, 6.273], [4.15, 2.296, 9.889], [3.647, 6.807, 9.219], [1.507, 2.741, 7.877], [5.216, 6.692, 9.726], [8.108, 1.16, 17.0], [6.644, 0.688, 13.641], [2.955, 8.25, 9.708], [8.345, 9.084, 17.019], [6.603, 6.145, 19.067], [10.085, 0.634, 21.228], [8.338, 10.018, 20.941], [10.066, 1.11, 18.988], [6.586, 9.696, 22.752], [8.336, 7.295, 20.749], [8.333, 2.045, 20.741], [10.123, 5.153, 17.145], [1.521, 1.074, 17.118], [10.132, 4.036, 15.136], [4.834, 8.549, 22.33], [10.086, 6.091, 19.002], [10.074, 8.673, 18.813], [1.334, 8.551, 22.333], [1.334, 4.772, 20.943], [3.148, 0.028, 15.223], [4.834, 10.019, 20.938], [8.334, 3.296, 22.327], [4.778, 1.008, 17.125], [8.335, 4.77, 20.941], [1.141, 3.884, 17.661], [8.294, 7.577, 18.555], [3.086, 2.003, 22.697], [3.089, 7.255, 22.706], [6.578, 8.662, 18.754], [6.585, 5.884, 21.232], [2.809, 4.277, 15.442], [6.508, 10.115, 17.147], [8.264, 6.147, 17.023], [4.832, 4.771, 20.942], [6.581, 7.256, 22.7], [6.584, 2.004, 22.695], [1.362, 6.298, 16.965], [4.823, 8.941, 17.008], [4.831, 7.296, 20.746], [3.036, 6.161, 19.075], [4.832, 2.045, 20.741], [10.081, 2.002, 22.7], [1.334, 10.02, 20.94], [3.084, 0.634, 21.226], [1.331, 7.298, 20.751], [8.884, 8.681, 11.991], [8.173, 2.192, 18.711], [8.336, 8.548, 22.332], [1.309, 7.6, 18.545], [3.083, 9.697, 22.753], [1.331, 2.047, 20.743], [4.833, 3.296, 22.327], [10.086, 9.695, 22.756], [10.082, 7.253, 22.709], [3.092, 10.129, 17.253], [10.084, 5.886, 21.235], [1.493, 2.219, 18.678], [1.333, 3.298, 22.329], [6.586, 0.633, 21.225], [3.083, 5.886, 21.234], [1.428, 3.993, 14.166], [3.164, 3.425, 18.95], [4.742, 3.638, 17.054], [6.55, 0.857, 19.047], [4.84, 2.296, 18.652], [6.494, 4.88, 17.288], [3.048, 4.87, 17.448], [6.584, 4.444, 22.755], [1.239, 9.07, 16.897], [10.046, 0.674, 15.404], [4.836, 6.121, 17.122], [6.584, 3.463, 18.77], [10.084, 4.443, 22.757], [4.837, 7.557, 18.572], [3.082, 4.444, 22.757], [10.071, 10.247, 17.257], [3.035, 8.656, 18.746], [6.388, 0.144, 15.156], [7.095, 3.67, 15.732], [9.057, 3.522, 17.585], [3.125, 0.872, 19.098], [1.966, 2.202, 13.764], [1.299, 0.064, 14.122], [4.298, 2.154, 15.029], [8.002, 1.617, 13.709], [8.642, 2.465, 15.403]]}, "structure_after_r2SCAN": {"cell_angstrom": [10.5, 10.5, 28.0], "elements": "O Si O O O O Si O O O Si O O Si O O Si Si Si O O Si O O O Si Si O Si O O O Si O O Si Si O O Si O Si O Si O O O O Si Si O O Si O O Si O O Si O O O O O O O Si O O O Si O O O Hf O O O O O Hf O O Hf O O Hf O O O Hf O O O Hf O O O Hf O Hf O O O O O O O O O O O Hf O O Hf Hf Hf O O Hf O O Hf Hf Hf Hf Hf Hf Hf O O O Hf Hf Hf O O O O O O Hf O Zr O O O O O O La La O Zr", "tags": "01001000101100110111010010110011010010011000100000010010000101110110111111221222111211221221211221211122211212222211212222212122211111112111121211111111111", "positions_angstrom": [[7.891, 5.193, 6.382], [9.279, 1.893, 10.508], [6.822, 0.282, 8.111], [1.609, 0.13, 8.062], [2.106, 1.251, 10.211], [0.536, 1.276, 5.94], [8.693, 3.921, 7.046], [8.406, 7.182, 8.083], [3.167, 10.045, 11.592], [0.491, 7.145, 7.975], [8.706, 4.746, 10.142], [7.801, 1.766, 9.93], [2.058, 3.404, 5.432], [9.74, 7.282, 9.022], [9.603, 6.14, 10.199], [7.044, 8.918, 9.995], [4.563, 2.6, 8.32], [2.506, 8.668, 11.173], [3.083, 5.789, 11.644], [7.181, 5.051, 10.638], [5.439, 8.671, 7.815], [9.897, 9.397, 11.042], [3.94, 5.146, 5.293], [1.858, 6.798, 5.702], [2.832, 5.662, 10.041], [4.308, 0.776, 5.992], [5.908, 6.026, 11.035], [0.874, 8.962, 11.577], [6.03, 9.64, 8.965], [7.02, 7.79, 5.909], [6.441, 9.841, 12.396], [4.643, 1.405, 12.161], [7.302, 1.797, 8.378], [9.806, 8.818, 9.56], [4.41, 7.724, 5.547], [0.564, 7.515, 6.379], [7.157, 8.681, 11.591], [9.622, 7.086, 5.751], [4.414, 2.258, 5.243], [3.79, 0.898, 10.665], [9.693, 0.529, 11.373], [1.221, 1.483, 8.864], [6.127, 2.892, 8.418], [3.434, 6.524, 6.029], [4.673, 5.363, 11.9], [3.928, 3.719, 7.366], [5.436, 10.142, 5.634], [4.317, 1.161, 7.583], [8.194, 6.815, 6.503], [3.628, 3.622, 5.777], [8.135, 2.38, 7.094], [2.907, 7.372, 12.08], [0.884, 2.815, 6.361], [3.536, 6.479, 7.639], [10.174, 1.681, 9.203], [1.424, 10.497, 6.44], [8.848, 4.271, 8.607], [2.868, 0.084, 5.704], [5.616, 8.594, 6.198], [9.387, 3.479, 11.059], [0.703, 9.109, 6.122], [6.559, 7.223, 11.93], [1.962, 4.936, 12.356], [4.882, 10.381, 9.851], [10.112, 3.799, 6.273], [4.144, 2.373, 9.855], [3.623, 6.796, 9.189], [1.507, 2.741, 7.877], [5.182, 6.67, 9.721], [7.283, 1.323, 16.394], [5.967, 0.786, 12.96], [2.889, 8.205, 9.645], [7.504, 9.251, 16.355], [5.788, 6.328, 18.405], [9.271, 0.809, 20.579], [7.523, 10.192, 20.292], [9.259, 1.293, 18.334], [5.771, 9.87, 22.104], [7.522, 7.469, 20.1], [7.518, 2.219, 20.093], [9.315, 5.314, 16.452], [0.739, 1.272, 16.433], [9.342, 4.165, 14.503], [4.02, 8.723, 21.682], [9.259, 6.292, 18.328], [9.26, 8.862, 18.139], [0.519, 8.725, 21.685], [0.519, 4.946, 20.295], [2.528, 0.207, 14.687], [4.02, 10.193, 20.29], [7.52, 3.47, 21.679], [3.997, 1.193, 16.532], [7.521, 4.944, 20.293], [0.263, 4.105, 17.18], [7.488, 7.727, 17.898], [2.271, 2.178, 22.049], [2.275, 7.429, 22.057], [5.778, 8.85, 18.136], [5.77, 6.058, 20.584], [1.856, 4.161, 14.971], [5.699, 10.309, 16.582], [7.451, 6.313, 16.362], [4.018, 4.945, 20.294], [5.767, 7.43, 22.052], [5.769, 2.178, 22.047], [0.553, 6.469, 16.293], [4.04, 9.126, 16.4], [4.016, 7.47, 20.097], [2.213, 6.334, 18.431], [4.018, 2.219, 20.093], [9.266, 2.176, 22.052], [0.52, 10.194, 20.292], [2.27, 0.809, 20.578], [0.517, 7.472, 20.103], [8.764, 8.702, 11.972], [7.367, 2.39, 18.071], [7.522, 8.722, 21.683], [0.486, 7.757, 17.886], [2.269, 9.871, 22.105], [0.516, 2.221, 20.095], [4.019, 3.47, 21.679], [9.272, 9.869, 22.108], [9.267, 7.427, 22.061], [2.312, 10.317, 16.683], [9.27, 6.06, 20.587], [0.675, 2.38, 18.029], [0.518, 3.472, 21.681], [5.772, 0.807, 20.577], [2.269, 6.06, 20.586], [0.658, 3.961, 13.506], [2.354, 3.585, 18.295], [3.946, 3.81, 16.403], [5.75, 1.035, 18.416], [4.044, 2.502, 18.022], [5.682, 5.05, 16.62], [2.225, 5.018, 16.821], [5.769, 4.618, 22.107], [0.431, 9.285, 16.206], [9.178, 0.872, 14.802], [4.012, 6.286, 16.474], [5.783, 3.651, 18.12], [9.269, 4.617, 22.109], [4.03, 7.711, 17.928], [2.268, 4.618, 22.109], [9.21, 10.424, 16.635], [2.216, 8.814, 18.103], [5.505, 0.608, 14.529], [6.251, 3.817, 15.064], [8.213, 3.696, 16.896], [2.313, 1.044, 18.462], [1.219, 2.177, 13.221], [0.584, 0.05, 13.776], [3.594, 2.258, 14.398], [7.176, 1.89, 13.005], [7.832, 2.63, 14.76]]}, "run_times": ["melt and quench of 2 cells with the learned potential PET-MAD, 64 runs (155 atoms): 3,767 to 5,596 s each on 4 vCPUs (AMD EPYC, Intel Xeon).", "r²SCAN relaxation, 128 runs (155 atoms): 109 to 782 s each on 16 vCPUs (AMD EPYC, Intel Xeon).", "HSE06 single point, 3 runs (155 atoms): 532 to 714 s each on 16 vCPUs (AMD EPYC, Intel Xeon)."]}